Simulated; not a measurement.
{"subject": "Diffusion of one Ru adatom on one layer of pseudomorphic Ni on Cu(100)", "series": ["Adatoms on one layer of pseudomorphic Ni on Cu(100), in which the adatom changes", "Ru adatoms on Cu(100), with a pseudomorphic cap beneath them, in which the cap changes"], "substrate": "The cell has Cu₆₄Ni₁₆ and one adatom, in 10.08 × 10.08 Å at 90°, and is 22.6 Å high. It was cut from the fcc crystal (a = 3.564 Å in PBEsol), with close-packed rows along x, and its lowest 32 atoms are held. The added element's arrangement is a chosen model, begun on the sites that continue the metal's own stacking, and wasn't compared with others, such as mixed, clustered or misfitted ones. In PBEsol the slab's moments of over 0.3 μB are all parallel. The clean slab was relaxed in each semilocal method, also from one random shake, which found nothing lower by over 0.02 eV. No other reconstruction was tried, whatever the real face does.", "method": {"PBEsol": "Plane-wave PAW in the DFT code, with a cutoff of 420 eV (the middle of a smooth one), 3 × 3 k-points centred on Γ, Gaussian smearing of 0.15 eV extrapolated to zero, and a dipole correction. Spin is collinear, with a free moment. Each site and saddle is converged to 0.03 eV/Å on DFT's own forces, and each saddle's DFT curvature along its path is negative or nearly zero, unless a doubt says otherwise. Forces had an SCF tolerance of 1e-6 eV an atom, which is looser than the default. Each energy had the default, and the program's search for lower electronic states. In a magnetic slab that search keeps the order of the slab's moments.", "r²SCAN+rVV10": "Converged in the same way at its own lattice constant (-0.1%), with a cutoff of 510 eV. Its points began at PBEsol's, and it had no search of its own for other sites or paths.", "RPBE": "Converged in the same way at its own lattice constant (+3.1%), with a cutoff of 420 eV. Its points began at PBEsol's, and it had no search of its own for other sites or paths.", "search": "The learned potential PET-OMat-S v1.0.0, corrected to this case's 15 PBEsol points, proposed the structures. From 5 unlike places it found 1 site and traced 1 path between sites, and 2 exchanges with one surface atom, of which DFT followed the lowest if it came within about 0.6 eV of the hops. Every energy here is DFT's, but which sites a saddle joins, and the stability of each point in other directions, rest on that corrected potential.", "left_out": "The energies have no zero-point or thermal part, and no spin–orbit coupling. The cell is neutral, and the surface has no defects but those named."}, "known_errors": ["No measurement on a strained, capped, alloyed or partly covered metal was compared. Against 87 measured barriers on flat faces, mostly of metals, r²SCAN+rVV10's median error is 26% (0.08 eV), more often too high than too low, which misses our mark of 20%. Between cases that share an adatom or a substrate and differ by over 0.1 eV, it has the right order in 169 of 186 pairs, with a mean error of 47% of the mean difference. The measurements have errors too, and those of different laboratories sometimes differ severalfold. On the 67 that all three have, the median errors are 25% in r²SCAN+rVV10, 26% in PBEsol and 19% in RPBE.", "Against 26 measured adsorption energies of metal atoms, nearly all on metals, r²SCAN+rVV10's median error is 26% (0.53 eV; always guessing the measured median gives 15%), and it binds too strongly in 21. That misses our mark of 10%.", "A harder search from other starts, begun on another potential, was made for 24 random cases of this sort. It changed none of 31 barriers by over 0.03 eV, and 2 more had a value in only one of the searches. Rearranged structures are only met by chance, and it met one over 0.1 eV below the usual search's lowest in 1 of those cases. In one its lowest site was 1.6 eV (20%) higher.", "In 15 random cases on flat metals, two more layers with a finer k-mesh and more vacuum changed barriers by a mean of 0.01 eV (2% of their mean size) and at most 0.03 eV, and adsorption energies by a mean of 0.04 eV (1% or less of their mean size) and at most 0.14 eV. In 1 case the larger cell gave no barrier. In one more the two cells' lowest sites were unlike structures, 2.8 eV apart.", "In 11 random cases on flat metals, a wider cell changed barriers by a mean of 0.01 eV (3% of their mean size) and at most 0.07 eV, and adsorption energies by a mean of 0.04 eV (1% of their mean size) and at most 0.11 eV. In one more the two cells' lowest sites were unlike structures, 1.1 eV apart."], "meanings": "An adsorption energy is from the clean slab and the free atom, and is negative where the atom binds. A barrier for hopping is the highest saddle on the lowest route that was found from the adatom's lowest site to a copy of it, less that site's energy. A structure counts as rearranged, and not as a site, if an atom of the slab has left its place, or if the adatom lies over 2 Å below where it would touch the slab from above (by covalent radii). In an exchange the adatom takes a surface atom's place, and that atom becomes the adatom. Its barrier also counts from the lowest site.", "doubts": ["Some of these results are doubtful; see the notes after them."], "energies_eV": {"barrier for hopping, in the easiest direction": {"PBEsol": 1.257, "r²SCAN+rVV10": 0.991, "RPBE": 1.065}, "barrier for exchange with a surface atom": {"PBEsol": 0.468, "r²SCAN+rVV10": 0.709, "RPBE": 0.442}, "adsorption energy": {"PBEsol": -6.433, "r²SCAN+rVV10": -5.248, "RPBE": -4.958}, "adsorption energy in the rearranged structure": {"PBEsol": -6.509}}, "agreement_between_methods": ["The barrier for hopping spans 0.266 eV among these 3 methods, or 24% of their mean size.", "The adsorption energy spans 1.475 eV among these 3 methods, or 27% of their mean size.", "Of the easiest hop and exchange, exchange is lower in PBEsol, r²SCAN+rVV10 and RPBE.", "They agree on the sign of each energy that more than one of them gives."], "rates_per_second": {"about": "At 25, 100, 250 and 400 °C, for crossing one copy of that saddle from the site that its barrier counts from, by transition-state theory with no tunnelling or recrossing. Every method takes PBEsol's prefactors, which treat the adatom alone, on a held slab, as a quantum harmonic oscillator. The prefactors haven't been checked against measurements, and an error of 0.1 eV in a barrier changes a rate 49-fold at 25 °C and 5.6-fold at 400 °C.", "hopping, in the easiest direction": {"prefactor": "3.7e12, 3.7e12, 3.7e12, 3.7e12 (from vibrations of 4.7, 4.7 and 5.1 THz at the site, and 5.4 and 5.5 THz across the saddle)", "PBEsol": "2.1e-9, 3.9e-5, 2.9e0, 1.4e3", "r²SCAN+rVV10": "6.6e-5, 1.5e-1, 1.1e3, 1.4e5", "RPBE": "3.7e-6, 1.5e-2, 2.0e2, 3.9e4", "fastest_over_slowest": "3.1e4, 3.9e3, 3.7e2, 98"}, "exchange with a surface atom": {"prefactor": "3.7e12, 3.7e12, 3.7e12, 3.7e12 (assumed to be that for hopping in the easiest direction, so these rates may be tenfold off or more)", "PBEsol": "4.6e4, 1.8e6, 1.2e8, 1.2e9", "r²SCAN+rVV10": "3.9e0, 9.9e2, 5.5e5, 1.8e7", "RPBE": "1.3e5, 4.0e6, 2.0e8, 1.8e9", "fastest_over_slowest": "3.3e4, 4.0e3, 3.7e2, 1.0e2"}}, "routes_in_PBEsol": {"barrier for hopping, in the easiest direction": "Routes of this height span the whole plane. On the corrected potential one of them has 1 move, of 2.5 Å, and advances by (0.0, -2.5) Å.", "barrier for exchange with a surface atom": "On the corrected potential the Ni atom that is pushed out ends 3.6 Å from where the adatom was."}, "sites_and_saddles_in_PBEsol": {"lowest site": {"place": "a fourfold hollow", "nearest_neighbours_A": "4 Ni at 2.31, 1 Cu at 2.84", "height_over_the_clean_slab's_outermost_atom_A": 1.31, "most_displaced_atom_of_the_slab": "Ni, by 0.19 Å", "adatom's_Bader_charge_e": -0.05, "adatom's_Hirshfeld_moment_muB_along_the_top_layer's": 1.64, "change_in_the_work_function_eV": -0.26, "atoms_around_the_adatom_A": "Ru 0.00 0.00 0.00; Ni 1.38 -1.38 -1.23; Ni -1.38 1.38 -1.23; Ni 1.38 1.38 -1.23; Ni -1.38 -1.38 -1.23; Cu 0.00 0.00 -2.84; Cu -2.51 0.00 -2.98; Cu 0.00 -2.51 -2.98; Cu 0.00 2.51 -2.98; Cu 2.51 0.00 -2.98"}, "saddle of the hop": {"energy_over_the_lowest_site_eV": 1.257, "place": "a bridge", "nearest_neighbours_A": "2 Ni at 2.19", "height_over_the_clean_slab's_outermost_atom_A": 1.45, "most_displaced_atom_of_the_slab": "Ni, by 0.34 Å", "adatom's_Bader_charge_e": 0.07, "adatom's_Hirshfeld_moment_muB_along_the_top_layer's": 2.2, "change_in_the_work_function_eV": -0.31, "adatom's_rough_share_of_the_motion_along_the_path": 0.88, "atoms_around_the_adatom_A": "Ru 0.00 0.00 0.00; Ni -1.59 0.00 -1.50; Ni 1.59 0.00 -1.50; Ni 1.25 -2.44 -1.36; Ni -1.25 2.44 -1.36; Ni -1.25 -2.44 -1.36; Ni 1.25 2.44 -1.36; Cu 0.00 -1.24 -3.07; Cu 0.00 1.24 -3.07; Ni -3.87 0.00 -1.49; Ni 3.87 0.00 -1.49"}, "saddle of the exchange": {"energy_over_the_lowest_site_eV": 0.468, "nearest_neighbours_A": "1 Ni at 2.24, 2 Ni at 2.27, 1 Cu at 2.50, 1 Ni at 2.54", "height_over_the_clean_slab's_outermost_atom_A": 0.71, "most_displaced_atom_of_the_slab": "Ni, by 1.31 Å, with its neighbours 2 Ni at 2.22, 1 Ru at 2.24, 1 Cu at 2.38 Å", "adatom's_Bader_charge_e": -0.03, "adatom's_Hirshfeld_moment_muB_along_the_top_layer's": 1.37, "change_in_the_work_function_eV": 0.04, "adatom's_rough_share_of_the_motion_along_the_path": 0.41, "atoms_around_the_adatom_A": "Ru 0.00 0.00 0.00; Ni -1.58 -1.58 -0.08; Ni -0.88 1.98 -0.66; Ni 1.98 -0.88 -0.66; Cu 0.52 0.52 -2.39; Ni 1.74 1.74 -0.65; Cu -1.97 0.43 -2.23; Cu 0.43 -1.97 -2.23; Ni -3.52 -0.67 -0.65; Ni -0.67 -3.52 -0.65; Cu -2.06 -2.06 -2.37; Ni 1.79 -3.33 -0.72; Ni -3.33 1.79 -0.72; Cu 3.01 0.50 -2.42; Cu 0.50 3.01 -2.42"}, "end of the exchange": {"nearest_neighbours_A": "1 Ni at 2.32, 2 Ni at 2.42, 1 Cu at 2.56, 2 Cu at 2.58, 1 Cu at 2.60, 2 Ni at 2.66", "height_over_the_clean_slab's_outermost_atom_A": 0.17, "most_displaced_atom_of_the_slab": "Ni, by 2.32 Å, with its neighbours 1 Ni at 2.30, 1 Ru at 2.32, 2 Ni at 2.32 Å", "place": "in the place of the atom that it pushed out", "adatom's_Bader_charge_e": -0.06, "adatom's_Hirshfeld_moment_muB_along_the_top_layer's": 1.1, "change_in_the_work_function_eV": -0.14, "atoms_around_the_adatom_A": "Ru 0.00 0.00 0.00; Ni -1.37 -1.37 1.27; Ni -0.09 2.42 -0.16; Ni 2.42 -0.09 -0.16; Cu 1.20 1.20 -1.91; Cu -1.35 1.17 -1.86; Cu 1.17 -1.35 -1.86; Cu -1.34 -1.34 -1.78; Ni -2.66 -0.03 -0.11; Ni -0.03 -2.66 -0.11; Ni 2.42 2.42 -0.17; Ni -2.60 2.44 -0.17; Ni 2.44 -2.60 -0.17; Cu -0.09 -0.09 -3.64; Ni -2.67 -2.67 -0.12"}}, "clean_surface": {"work_function_eV": {"PBEsol": 5.02, "r²SCAN+rVV10": 4.86, "RPBE": 4.67}, "top_layer's_d_band_centre_from_the_Fermi_level_eV": {"PBEsol": {"Ni": -1.08}}, "largest_Hirshfeld_moment_of_an_atom_muB": {"PBEsol": 0.51, "r²SCAN+rVV10": 0.8, "RPBE": 0.59}}, "free_atom": {"moment_muB": {"PBEsol": 4.0, "r²SCAN+rVV10": 4.0, "RPBE": 4.0}}, "notes_on_the_results": {"doubts": ["The search met a structure in which the atom has gone beneath the surface, or displaced or reacted with its atoms, and which is 0.07 eV lower in PBEsol. So any barriers are those of a metastable adatom. In PBEsol that structure is the exchange's end."]}, "run_times": ["r²SCAN+rVV10 relaxation of a bulk metal in the DFT code (1 atoms): 8 s on 8 vCPUs (AMD EPYC).", "r²SCAN+rVV10 relaxation of a clean slab (80 atoms): 662 s on 16 vCPUs (AMD EPYC).", "PBEsol relaxation of a bulk metal in the DFT code (1 atoms): 7 s on 8 vCPUs (AMD EPYC).", "PBEsol relaxation of a clean slab, 2 runs (80 atoms): 37 to 223 s each on 16 vCPUs (AMD EPYC).", "search for sites and paths on the learned potential PET-OMat-S v1.0.0 (81 atoms): 83 s on 8 vCPUs (Intel Xeon).", "PBEsol single points that steer the search in the DFT code, 3 runs (81 atoms): 312 to 1,124 s each on 16 vCPUs (AMD EPYC, Intel Xeon).", "search for sites and paths on the learned potential PET-OMat-S v1.0.0, corrected to the DFT points so far, 2 runs (81 atoms): 160 to 188 s each on 8 vCPUs (AMD EPYC).", "PBEsol points that settle a minimum, and its search for lower states, in the DFT code, 2 runs (81 atoms): 609 to 655 s each on 16 vCPUs (AMD EPYC, Intel Xeon).", "PBEsol points that settle a saddle, and its search for lower states, in the DFT code, 2 runs (81 atoms): 1,259 to 1,269 s each on 16 vCPUs (AMD EPYC 9755, Intel Xeon).", "PBEsol single point of a clean slab, with the search for lower states, in the DFT code (80 atoms): 289 s on 16 vCPUs (AMD EPYC).", "PBEsol states of a free atom in the DFT code (1 atoms): 14 s on 8 vCPUs (AMD EPYC).", "PBEsol single points for the adatom's vibrations in the DFT code, 2 runs (81 atoms): 368 to 521 s each on 16 vCPUs (Intel Xeon).", "r²SCAN+rVV10 single point of a clean slab, with the search for lower states, in the DFT code (80 atoms): 468 s on 16 vCPUs (AMD EPYC).", "r²SCAN+rVV10 states of a free atom in the DFT code (1 atoms): 43 s on 8 vCPUs (AMD EPYC).", "r²SCAN+rVV10 points that settle a minimum, and its search for lower states, in the DFT code (81 atoms): 884 s on 16 vCPUs (AMD EPYC).", "r²SCAN+rVV10 points that settle a saddle, and its search for lower states, in the DFT code, 2 runs (81 atoms): 976 to 1,244 s each on 16 vCPUs (AMD EPYC).", "RPBE relaxation of a bulk metal in the DFT code (1 atoms): 6 s on 8 vCPUs (AMD EPYC).", "RPBE relaxation of a clean slab, 2 runs (80 atoms): 37 to 241 s each on 16 vCPUs (AMD EPYC).", "RPBE single point of a clean slab, with the search for lower states, in the DFT code (80 atoms): 265 s on 16 vCPUs (AMD EPYC).", "RPBE states of a free atom in the DFT code (1 atoms): 16 s on 8 vCPUs (AMD EPYC).", "RPBE points that settle a minimum, and its search for lower states, in the DFT code (81 atoms): 455 s on 16 vCPUs (AMD EPYC).", "RPBE points that settle a saddle, and its search for lower states, in the DFT code, 2 runs (81 atoms): 541 to 557 s each on 16 vCPUs (AMD EPYC, Intel Xeon)."]}